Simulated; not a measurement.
{"formula": "NpCoC2", "space_group": "Amm2", "property": "Mössbauer parameters", "of": {"nucleus": "237Np"}, "method": {"name": "r²SCAN", "program": "dft", "known_error": "In our tests its isomer shifts missed 6 measured ones by 6 mm/s on average, of a range of 92."}, "notes": ["The parameters are for atoms at rest. They are calculated with harder PAW data than usual. Velocities are for the γ ray of 59.54 keV. The coupling is eQVzz, for the ground level's tabulated quadrupole moment Q of +3886 mb (Stone, IAEA, INDC(NDS)-0833, 2021).", "The isomer shift is against NpAl₂, from the density at the nucleus by a straight line that is fitted to the measured shifts of 6 sites. So few sites, of which only one is in a metal, make the known error itself unsure. The one of Np(VI) was missed by 16 mm/s when it was left out of the fit. We haven't compared this nucleus's calculated couplings with measured ones.", "Spin–orbit coupling is left out, which can move the gradients at and beside Np. In our tests it moved some heavy elements' by next to nothing, and Bi's in Bi₂Se₃ by over half.", "The gradients are those of the magnetic state, whose order, uneven filling of the orbitals or slight distortion can give a site a gradient or an asymmetry that the structure's symmetry forbids.", "The remaining notes are on the crystal's structure and ground state.", "A partly filled 5f shell has several states in r²SCAN, and a calculation can end in one that is up to 0.1 eV per atom above the lowest, with another gap and another ranking of the magnetic orders. In our tests, r²SCAN's volumes for metals with moments on uranium, plutonium or americium ran from 6% too small to 15% too large.", "The ground state's moments on neptunium are the spins alone, without the orbital moments that spin–orbit coupling brings. The real moments on neptunium, and their order, may be quite different, and in many such metals they vanish.", "DFT can miss strong correlation in the 5f bands of neptunium, so the real states at the Fermi level may be quite different.", "r²SCAN can give a metal moments that are too large, or that the real one lacks, and can choose the wrong order."], "caution": "The crystal's structure or ground state is in some doubt; see the notes after the results.", "structure": {"cell": {"a": 3.666, "b": 4.434, "c": 6.099}, "sites": [["Np", "2a", 0, 0, 0], ["Co", "2b", 0.5, 0, 0.3963], ["C", "4e", 0.5, 0.1571, 0.6973]], "relaxed_in": "r²SCAN", "starting_structure": "a calculated one, made by putting other elements into a structure from the Materials Project or the Crystallography Open Database and relaxing it with the learned potential PET-OMat"}, "values": {"sites": {"Np": {"isomer_shift_mm_per_s": 10, "quadrupole_coupling_mm_per_s": null}}}, "ground_state": {"method": "r²SCAN", "program": "dft", "energy_above_hull_meV_per_atom": 0, "magnetic_order": "antiferromagnetic", "kind_of_order_is_decided_in_this_method": false}, "notes_on_the_results": {"notes": ["At Np the calculation gives a quadrupole coupling eQVzz of −42.90 mm/s, from Vzz = −21.9 along a and η = 0.89, with Vzz in 10²¹ V/m².", "No quadrupole coupling is given as a value, since the f shell may be partly filled, and this calculation can't be relied on for which of its orbitals are filled.", "No hyperfine field is given, since at Np it usually comes mostly from the 5f electrons' orbital moment, which needs spin–orbit coupling.", "The remaining notes are on the crystal's structure and ground state.", "Learned potentials relaxed some other structures of this formula and put them higher, and DFT didn't calculate them, so one may still be lower.", "The magnetic order is undecided, since the lowest states are too close to rank with confidence.", "Spin–orbit coupling takes the ground state's density of states at the Fermi level from 0.40 to 0.51 per eV per atom."]}, "run_times": {"this_property": ["r²SCAN single point with electric field gradients, 2 runs (8 atoms, spin-polarised, 800 eV cutoff): 2.8 min (1,872 k-points) and 6.3 min (4,032 k-points) on 16 vCPUs (Intel Xeon)."]}}